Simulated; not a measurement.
{"formula": "Pt9Cu2Ag", "space_group": "P4/mmm", "property": "optical response and colour of a metal", "method": {"name": "r²SCAN", "program": "dft", "known_error": "In our tests on 21 metals, its reflectance near 633 nm missed the measured one by 4 percentage points in the median, but by 19 to 28 in copper, TiN and AuAl₂, and in an earlier test by 38 in VN."}, "notes": ["The spectrum is that of independent particles, without local fields or spin–orbit coupling. The free electrons' damping isn't calculated, but taken as 0.1 eV. The transitions between bands are smeared by 0.1 eV, and their lifetimes, which would smooth peaks and dips, are left out.", "A reflectance is a flat surface's at normal incidence, and the colour is that of its mirror reflection in daylight. They and ε are means over polarisations. The film is free-standing and has that mean ε, and the sunlight is AM1.5G. The sphere is far smaller than the wavelength, and a value for a range is a mean over photon energy.", "The lowest plasmon is taken as the first energy at which ε₁ rises through zero with an ε₂ under 2, or under 5 if that zero is sharp."], "values": {"unscreened_plasma_energy_of_free_electrons_eV": 5.99, "least_unscreened_plasma_energy_over_polarisations_eV": 5.87, "polarisation_of_plasmon_and_onset": "none, as they are those of the mean ε", "lowest_plasmon_eV": null, "interband_onset_eV": null, "reflectance_percent": {"450 nm": 68, "550 nm": 73, "633 nm": 74, "650 nm": 74}, "permittivity_at_633_nm": {"ε1": -19, "ε2": 22}, "interband_ε2": {"0.5 eV": 107, "0.75 eV": 100, "1 eV": 57, "1.25 eV": 34, "1.5 eV": 26, "2 eV": 21, "3 eV": 9.7, "5 eV": 4.4}, "plasmonic_quality_−ε1/ε2_at_633_nm": 0.85, "colour_CIELAB": {"L*": 88, "a*": -1, "b*": 3, "C*": 4}, "sunlight_absorbed_by_an_opaque_piece_percent": 22, "daylight_through_a_10_nm_film_percent": 19, "width_of_hyperbolic_range_eV": 0.0, "absorption_of_a_small_sphere_in_water_um2_per_um3": {"400 to 700 nm": 14, "700 to 1350 nm": 2.3}, "mean_interband_ε2_from_800_to_2500_nm": 62}, "structure": {"cell": {"a": 3.902, "c": 11.678}, "sites": [["Pt", "1a", 0, 0, 0], ["Pt", "2e", 0, 0.5, 0.5], ["Pt", "2g", 0, 0, 0.3372], ["Pt", "4i", 0, 0.5, 0.1746], ["Cu", "2h", 0.5, 0.5, 0.3366], ["Ag", "1c", 0.5, 0.5, 0]], "relaxed_in": "r²SCAN", "starting_structure": "a calculated one from the Alexandria database"}, "ground_state": {"method": "r²SCAN", "program": "dft", "energy_above_hull_meV_per_atom": 23, "magnetic_order": "none"}, "notes_on_the_results": {"notes": ["The free electrons' plasma energy is 5.99 eV (6.1 across c and 5.9 along c). The mean ε₁ first rises through zero at 5.96 eV, but with an ε₂ of 3.7 that is too damped to count as a plasmon. With such a loss a zero counts only if its width is under a fifth of its energy, and this one's width is 3.89 eV. The mean ε has no plasmon up to 24 eV.", "The mean ε₂ of the transitions between bands is already over 1 at 0.3 eV, the lowest energy that is looked at, so no onset is given.", "The absorption of a small sphere of it in water has no strong, clear peak between 0.5 and 5 eV, but rises to 114 μm² per μm³ by 5 eV. The sphere's plasmon needs ε₁ near −3.5 and a small ε₂.", "From 5.92 eV to 5.97 eV, ε₁ is negative for one polarisation and positive for another. But to count as hyperbolic it has to be larger in size than ε₂ in both, and no such range is 0.05 eV wide. Within that stretch it comes nearest at 5.95 eV, where ε is −0.04 + 3.7i across c and 0.05 + 3.8i along c."]}, "run_times": {"this_property": ["r²SCAN single point with independent-particle optics (12 atoms, 324 k-points, 162-point k-mesh for the optics, 212 bands, k·p interpolation between the k-points): 4.2 min on 4 vCPUs (Intel Xeon)."]}}